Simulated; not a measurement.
{"formula": "Pd3Bi", "space_group": "Pmma", "property": "surface energy and work function", "of": {"face": "(0 0 1)", "terminations": ["half a plane of Pd, with Pd2Bi2 at 0.79 Å beneath it as cut", "half a plane of Pd, with PdBi at 0.99 Å beneath it as cut"]}, "method": {"name": "r²SCAN on a slab", "program": "dft", "known_error": "In our r²SCAN tests, work functions were 0.2 eV too low on average and up to 0.7 (37 faces of 16 crystals), and five elements' mean surface energies within 21% of measurement; compounds' are untested."}, "notes": ["The surface stress is rough: in our test on one face of a metal, it went from 0.8 to 1.9 N/m with the mesh and the thickness.", "The cut leaves half of one plane on each side, and a face that ends in a whole plane can have very different values.", "The cut breaks 25.4 Pd–Bi (2.85 to 2.97 Å) and 21.8 Pd–Pd (2.85 to 2.96 Å) bonds per nm², for the two new faces together.", "The slab's two sides differ, so its energy and stress are their means, and any pair of numbers is in the order of the terminations.", "The slab is bare and stoichiometric. A learned potential (PET-OMat) chose its cut and starting positions, from which r²SCAN relaxed it, with its middle held. A reconstruction may have been missed, and no other thickness was tried.", "The values leave out spin–orbit coupling."], "values": {"mean_surface_energy_J_per_m2": 1.02, "work_function_eV": [4.51, 4.55], "mean_tensile_surface_stress_averaged_over_directions_N_per_m": 1.7, "outer_atoms_move_out_from_slab_middle_A": [{"Pd": -0.27}, {"Pd": -0.24}]}, "structure": {"cell": {"a": 9.483, "b": 5.802, "c": 5.023}, "sites": [["Pd", "2a", 0, 0, 0], ["Pd", "2f", 0.25, 0.5, 0.356], ["Pd", "4h", 0, 0.2495, 0.5], ["Pd", "4k", 0.25, 0.2497, 0.843], ["Bi", "2b", 0, 0.5, 0], ["Bi", "2e", 0.25, 0, 0.3537]], "relaxed_in": "r²SCAN", "starting_structure": "a calculated one from the Materials Project", "slab": {"atoms": 96, "thickness_A": 15.1, "surface_cell": {"a": 5.8, "b": 18.97, "gamma": 90.0}}}, "ground_state": {"method": "r²SCAN", "program": "dft", "energy_above_hull_meV_per_atom": 0, "magnetic_order": "none"}, "notes_on_the_results": {"notes": ["Another cut of this face gives 0.95 J/m², as the mean of its two sides."]}, "run_times": {"this_property": ["The learned potential PET-OMat, first guess at the structure, which DFT may not use (16 atoms): 10 s on 4 vCPUs (AMD EPYC).", "The learned potential PET-OMat, screening and relaxations of candidate slabs, 3 runs (at most 112 atoms): from 54 s (1 face) to 5.0 min (13 faces) on 16 vCPUs (AMD EPYC), summing to 7.3 min.", "r²SCAN relaxation in a fixed cell, 2 runs (cell with vacuum, 4 steps): 82 s (48 atoms, 28 k-points) and 94 s (32 atoms, 56 k-points) on 16 vCPUs (AMD EPYC).", "r²SCAN single point, 4 runs: from 86 s (16 atoms, 770 k-points) to 4.9 min (32 atoms, 110 k-points, cell with vacuum) on 4 vCPUs, summing to 12 min.", "r²SCAN relaxation in a fixed cell, 4 runs (cell with vacuum, 4 steps): from 57 s (32 atoms, 32 k-points) to 3.0 min (96 atoms, 14 k-points) on 16 vCPUs (AMD EPYC), summing to 6.5 min.", "r²SCAN single point, 6 runs: from 31 s (16 atoms, 792 k-points) to 3.8 min (96 atoms, 30 k-points, cell with vacuum) on 16 vCPUs (AMD EPYC), summing to 8.5 min.", "Together these used 7.6 vCPU-hours.", "These runs were for 6 cuts of its faces together."]}}